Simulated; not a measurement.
{"formula": "BaTiO3", "space_group": "R3m", "property": "a dopant's or impurity's charge states, levels and formation energy", "of": {"defect": "Cr on Ba's site"}, "series": ["Guests on Ba's site in BaTiO3 (R3m)", "Cr on Ba's site in different crystals"], "results": {"r²SCAN": {"method": {"name": "r²SCAN supercell at one k-point, searched from several starting structures in PBEsol, corrected for its size, and set against HSE06's band edges, with the energies of the states that are stable or nearly so from a larger supercell of 130 atoms", "program": "VASP 6.6.1 for the supercells and the alignment of the band edges, and our DFT code for the host's permittivities, gap in HSE06 and competing phases, with our own scripts for the search, the relaxations and the size correction", "known_error": "As it's run here, against 45 measured levels of 3d metals on a site (19 in Si or Ge), this method was 0.21 eV off on average, or 17% of the gap (101% at worst), and mostly too high, where guessing mid-gap is 24% off. Any that it didn't find in the gap (8) count as at its edge. That missed our pass mark, since it often mistook the change from one guest to another. As it's run here, 30 levels of 3d metals were 0.19 eV from measured ones on average, or 22% of their mean depth, and mostly too high. Any that it didn't find in the gap (1) count as at its edge. The tests of the method as it's run here weren't blind: the calculation, and our rules for which values count, were refined after results on those cases had been seen, though nothing was fitted to them. With earlier builds and no larger supercell, a blind test passed our mark on 28 levels of Ti to Cu, nearly all in tetrahedral semiconductors, whose depths were 0.18 eV from measured ones on average (21% of the mean depth), though both in gaps of over 3.5 eV were 0.8 eV too high. Formation energies were checked only for 8 interstitial 3d metals in Si, and were 0.43 eV (16%) from measured ones on average, and mostly too low.", "formation_energies": "They are VASP's, all raised by 0.04 eV, which is our DFT code's difference from it on single points at a charge of +1, each with its own elements. That is because VASP's PAW files here are lighter. At a charge of +4 the shifted energy still lies about 0.20 eV above our DFT code's."}, "values": {"host_band_gap_in_HSE06_eV": 3.96, "stable_charges": [4, 3, 1, 0], "further_charges_may_be_stable": true, "transition_levels": [{"charges": "+4/+3", "above_valence_band_eV": 0.61, "below_conduction_band_eV": 3.35}, {"charges": "+3/+1", "above_valence_band_eV": 1.68, "below_conduction_band_eV": 2.28}, {"charges": "+1/0", "above_valence_band_eV": 2.79, "below_conduction_band_eV": 1.17}], "formation_energy_with_fermi_level_at_valence_band_top_eV": {"+4": -4.94, "+3": -4.33, "+1": -0.97, "0": 1.81}, "formation_energy_with_fermi_level_in_mid_gap_eV": 1.01, "growth_for_these_energies": {"favours_the_defect": "most", "chemical_potentials_from_elements_at_0_K_eV": {"Cr": 0.0, "Ba": -2.77}, "in_equilibrium_with": ["elemental Cr", "solid Cr₂O₃ from the Materials Project", "solid Ba₂Ti₆O₁₃ from the Materials Project"]}, "unpaired_electrons": {"+4": 0, "+3": 1, "+1": 3, "0": 4}}, "bader_charges": {"method": "Bader's partition of r²SCAN's density in our DFT code, on VASP's structures and spins, in units of e. They are usually much smaller than formal charges.", "by_the_cell's_charge": {"+4": {"guest": 2.22, "atom_that_it_replaces": 1.58, "nearest_neighbours": [{"element": "O", "count": 5, "mean_charge": -1.04, "in_the_perfect_crystal": -1.29}]}, "+3": {"guest": 2.09, "atom_that_it_replaces": 1.58, "nearest_neighbours": [{"element": "O", "count": 1, "mean_charge": -0.63, "in_the_perfect_crystal": -1.29}]}, "+1": {"guest": 1.81, "atom_that_it_replaces": 1.58, "nearest_neighbours": [{"element": "O", "count": 5, "mean_charge": -1.28, "in_the_perfect_crystal": -1.29}]}, "0": {"guest": 1.42, "atom_that_it_replaces": 1.58, "nearest_neighbours": [{"element": "O", "count": 4, "mean_charge": -1.32, "in_the_perfect_crystal": -1.29}]}}}, "second_code": {"method": "Our DFT code repeated the stable states in r²SCAN as single points on VASP's structures and spins, with its own PAW files and its own energies of the elements. It then searched each for a lower electronic state, with the spin free and the atoms held. The structures, the band edges, any change in a larger supercell and any hydrogen-like estimate are taken from the first calculation, so those aren't checked.", "levels_above_valence_band": {"(+4/+3)": {"VASP_eV": 0.61, "dft_eV": 0.66, "difference_as_percent_of_the_gap": 1.3}, "(+3/+1)": {"VASP_eV": 1.68, "dft_eV": 1.76, "difference_as_percent_of_the_gap": 1.9}, "(+1/0)": {"VASP_eV": 2.79, "dft_eV": 2.87, "difference_as_percent_of_the_gap": 2.2}}, "formation_energy_from_the_elements_in_mid_gap": {"VASP_eV": 3.74, "dft_eV": 3.78, "difference_as_percent": 1.2}, "search_by_charge": {"+4": "It found no state more than 0.05 eV lower.", "+3": "It found no state more than 0.05 eV lower.", "+1": "It found no state more than 0.05 eV lower.", "0": "It found no state more than 0.05 eV lower."}}, "g0w0": {"method": "Our DFT code ran G₀W₀ from r²SCAN, without spin–orbit coupling, on the host's own cell, with a k-mesh of 4×4×4, and on the defect's closed shells, with the supercell's 60 sites and one k-point. A closed shell's quasiparticle gives the level with the atoms held, and our own code corrects that for the cell's size, taking its charge as a point. VASP's energy of the relaxation that follows is added where an electron leaves, and subtracted where one arrives. A level that takes several electrons at once is the mean of its steps. These levels weren't converged in the cell's size or checked against measurements, and a d or f level can depend strongly on the functional from which G₀W₀ starts.", "host's_gap_eV": 4.08, "levels": {"(+4/+3)": {"r²SCAN's_level_as_percent_of_HSE06's_gap": 15, "G₀W₀'s_level_above_its_valence_band_eV": 0.32, "as_percent_of_its_gap": 8, "steps": [{"from_charge": 4, "to_charge": 3, "G₀W₀'s_level_with_the_atoms_held_eV": 1.3, "r²SCAN's_relaxation_energy_eV": 0.88, "change_in_a_larger_supercell_eV": -0.1}]}}}}, "HSE06": {"method": {"name": "HSE06 supercell at one k-point, with the atoms relaxed from where r²SCAN left them after a search in PBEsol, and corrected for its size, with r²SCAN's changes of energy in a larger supercell of 130 atoms", "program": "Our DFT code, after the semilocal runs in VASP 6.6.1, with our own scripts for the search, the relaxations and the size correction", "known_error": "As it's run here, against 45 measured levels of 3d metals on a site (19 in Si or Ge), this method was 0.18 eV off on average, or 16% of the gap (101% at worst), where guessing mid-gap is 24% off. Any that it didn't find in the gap (7) count as at its edge. That missed our pass mark, since it often mistook the change from one guest to another. As it's run here, 30 levels of 3d metals were 0.18 eV from measured ones on average, or 21% of their mean depth. Any that it didn't find in the gap (5) count as at its edge. The tests of the method as it's run here weren't blind: the calculation, and our rules for which values count, were refined after results on those cases had been seen, though nothing was fitted to them."}, "values": {"host_band_gap_eV": 4.16, "stable_charges": [4, 3, 1, 0], "further_charges_may_be_stable": true, "transition_levels": [{"charges": "+4/+3", "above_valence_band_eV": 0.17, "below_conduction_band_eV": 3.99}, {"charges": "+3/+1", "above_valence_band_eV": 1.43, "below_conduction_band_eV": 2.73}, {"charges": "+1/0", "above_valence_band_eV": 2.68, "below_conduction_band_eV": 1.48}]}}, "DD-RSH-CAM": {"method": {"name": "DD-RSH-CAM supercell at one k-point, with the atoms relaxed from where r²SCAN left them after a search in PBEsol, and corrected for its size, with r²SCAN's changes of energy in a larger supercell of 130 atoms", "program": "Our DFT code, after the semilocal runs in VASP 6.6.1, with our own scripts for the search, the relaxations and the size correction", "known_error": "As it's run here, against 42 measured levels of 3d metals on a site (19 in Si or Ge), this method was 0.23 eV off on average, or 19% of the gap (89% at worst), where guessing mid-gap is 24% off. Any that it didn't find in the gap (7) count as at its edge. That missed our pass mark, since it often mistook the change from one guest to another. It gave no value for 3 more. As it's run here, 27 levels of 3d metals were 0.44 eV from measured ones on average, or 51% of their mean depth. We count that as a miss. Any that it didn't find in the gap (7) count as at its edge. It gave no value for 3 more, which may be the harder ones. The tests of the method as it's run here weren't blind: the calculation, and our rules for which values count, were refined after results on those cases had been seen, though nothing was fitted to them."}, "values": {"host_band_gap_eV": 5.19, "stable_charges": [3, 1, 0], "further_charges_may_be_stable": true, "transition_levels": [{"charges": "+3/+1", "above_valence_band_eV": 1.33, "below_conduction_band_eV": 3.86}, {"charges": "+1/0", "above_valence_band_eV": 3.1, "below_conduction_band_eV": 2.09}]}}}, "formation_energy_from_the_elements_in_mid_gap": {"about": "The guest comes from its element at 0 K, and any atom that it replaces returns to its own, so no compound limits their chemical potentials. The Fermi level is in the middle of HSE06's gap, and each method has its own lowest charge there. The elements have r²SCAN's structures and magnetic orders in each method, but for weak moments and moves worth under 0.05 eV, and any change that r²SCAN found in a larger supercell is added in each. Unless it's noted otherwise, the r²SCAN and rev-vdW-DF2 values are VASP's, shifted by our DFT code's difference from it on single points in r²SCAN. The HSE06 value comes from the same code and supercells as its levels, with no dispersion forces. The rev-vdW-DF2 value comes from single points in VASP on r²SCAN's structures and spins, at each charge within 0.5 eV of the lowest in r²SCAN. HSE06's and rev-vdW-DF2's formation energies haven't been checked against measurements. HSE06's value rests on elemental Cr, and a hybrid is poorly suited to a magnetic metal.", "r²SCAN": {"program": "VASP, shifted towards our DFT code", "charge": 1, "energy_eV": 3.78}, "HSE06": {"program": "our DFT code", "charge": 1, "energy_eV": 3.37, "by_charge_with_fermi_level_at_valence_band_top_eV": {"+4": -1.74, "+3": -1.56, "+1": 1.29, "0": 3.97}}, "rev-vdW-DF2": {"program": "VASP, shifted towards our DFT code", "charge": 1, "energy_eV": 4.5}, "agreement": {"on_the_sign": "they agree", "spread_eV": 1.13, "spread_as_percent_of_the_mean_size": 29}}, "explaining_quantities": {"about": "These are for the first supercell, and the charges that came out stable, except those whose energy is only an estimate. Each functional relaxes from the last one's structure, and stops once it's predicted to gain under 8 meV more (16 in r²SCAN, after its first step), so distances may be a few hundredths of an Å off its own minimum, or still the last one's. One k-point can split bonds that should be equal, by as much as 6% for a soft centre in a narrow gap, and so a splitting of that size doesn't show a real distortion. A guest's move off its site may be false too. Orbitals are Kohn–Sham ones at the supercell's one k-point, which misses the band edges, and count from that functional's own valence-band top with no correction for the cell's charge, so they aren't transition levels. The nearest atoms needn't all be bonded.", "host_band_edges_on_r²SCAN's_structure_with_the_mean_potentials_aligned": {"r²SCAN": {"valence_band_top_eV": 0.0, "conduction_band_bottom_eV": 2.83}, "HSE06": {"valence_band_top_eV": -0.73, "conduction_band_bottom_eV": 3.23}}, "host_static_permittivity_in_r²SCAN_principal_values": [23.8, 46.5, 46.5], "r²SCAN": {"moments_and_shares": "within VASP's atomic spheres", "nearest_atoms_of_the_replaced_atom_Å": {"O": [2.79, 2.79, 2.8, 2.84, 2.84, 2.84, 2.84, 2.84, 2.85, 2.91, 2.91, 2.91]}, "by_charge": {"+4": {"nearest_atoms_Å": {"O": [1.54, 1.79, 1.79, 1.84, 1.85, 3.18, 3.21], "Ba": [3.01], "Ti": [3.12, 3.12, 3.12, 3.12]}, "guest_off_its_site_Å": 1.25, "largest_move_of_a_host_atom_Å": 2.87, "the_cell's_moment_μB": 0, "highest_filled_orbital": {"eV": -0.18, "percent_on_the_guest": 0}, "lowest_empty_orbital": {"eV": 0.67, "percent_on_the_guest": 78}}, "+3": {"nearest_atoms_Å": {"O": [1.54, 1.89, 1.89, 1.89, 1.9, 3.18, 3.19], "Ba": [3.04], "Ti": [3.09, 3.1, 3.1, 3.1]}, "guest_off_its_site_Å": 1.2, "largest_move_of_a_host_atom_Å": 2.85, "the_cell's_moment_μB": 1, "moment_on_the_guest_μB": 1.06, "highest_filled_orbital": {"eV": 0.34, "percent_on_the_guest": 75}, "lowest_empty_orbital": {"eV": 2.84, "percent_on_the_guest": 12}}, "+1": {"nearest_atoms_Å": {"O": [1.85, 2.06, 2.07, 2.08, 2.09, 3.19, 3.2], "Ti": [2.86, 2.87, 3.51], "Ba": [3.44, 3.46]}, "guest_off_its_site_Å": 1.01, "largest_move_of_a_host_atom_Å": 0.46, "the_cell's_moment_μB": 3, "moment_on_the_guest_μB": 2.66, "highest_filled_orbital": {"eV": 0.27, "percent_on_the_guest": 66}, "lowest_empty_orbital": {"eV": 2.83, "percent_on_the_guest": 14}}, "0": {"nearest_atoms_Å": {"O": [2.02, 2.02, 2.03, 2.03, 3.15, 3.17, 3.18], "Ti": [2.97, 3.02, 3.05, 3.06], "Ba": [2.98]}, "guest_off_its_site_Å": 1.22, "largest_move_of_a_host_atom_Å": 0.26, "the_cell's_moment_μB": 4, "moment_on_the_guest_μB": 3.25, "highest_filled_orbital": {"eV": 1.85, "percent_on_the_guest": 82}, "lowest_empty_orbital": {"eV": 2.8, "percent_on_the_guest": 0}}}}, "HSE06": {"moments_and_shares": "Hirshfeld's and Voronoi's, in our DFT code", "nearest_atoms_of_the_replaced_atom_Å": {"O": [2.77, 2.77, 2.77, 2.84, 2.84, 2.84, 2.84, 2.84, 2.85, 2.93, 2.93, 2.94]}, "by_charge": {"+4": {"nearest_atoms_Å": {"O": [1.77, 1.78, 1.83, 1.85, 3.21, 3.23], "Ba": [3.01], "Ti": [3.12, 3.12, 3.12, 3.13]}, "guest_off_its_site_Å": 1.26, "largest_move_of_a_host_atom_Å": 2.86, "the_cell's_moment_μB": 0, "highest_filled_orbital": {"eV": -0.21, "percent_on_the_guest": 0}, "lowest_empty_orbital": {"eV": 2.08, "percent_on_the_guest": 73}}, "+3": {"nearest_atoms_Å": {"O": [1.88, 1.88, 1.88, 1.88, 3.21, 3.22], "Ba": [3.04], "Ti": [3.08, 3.09, 3.1, 3.12]}, "guest_off_its_site_Å": 1.21, "largest_move_of_a_host_atom_Å": 2.84, "the_cell's_moment_μB": 1, "moment_on_the_guest_μB": 1.08, "highest_filled_orbital": {"eV": -0.18, "percent_on_the_guest": 0}, "lowest_empty_orbital": {"eV": 4.16, "percent_on_the_guest": 3}}, "+1": {"nearest_atoms_Å": {"O": [1.84, 2.05, 2.05, 2.07, 2.09, 3.22, 3.24], "Ti": [2.85, 2.88, 3.48], "Ba": [3.43, 3.46]}, "guest_off_its_site_Å": 1.02, "largest_move_of_a_host_atom_Å": 0.47, "the_cell's_moment_μB": 3, "moment_on_the_guest_μB": 2.81, "highest_filled_orbital": {"eV": -0.12, "percent_on_the_guest": 28}, "lowest_empty_orbital": {"eV": 4.24, "percent_on_the_guest": 18}}, "0": {"nearest_atoms_Å": {"O": [2.02, 2.03, 2.03, 2.03, 3.18, 3.21, 3.21], "Ti": [2.95, 3.03, 3.05, 3.07], "Ba": [2.96]}, "guest_off_its_site_Å": 1.26, "largest_move_of_a_host_atom_Å": 0.31, "the_cell's_moment_μB": 4, "moment_on_the_guest_μB": 3.59, "highest_filled_orbital": {"eV": 1.51, "percent_on_the_guest": 74}, "lowest_empty_orbital": {"eV": 4.15, "percent_on_the_guest": 0}}}}, "DD-RSH-CAM": {"moments_and_shares": "Hirshfeld's and Voronoi's, in our DFT code", "nearest_atoms_of_the_replaced_atom_Å": {"O": [2.77, 2.77, 2.77, 2.84, 2.84, 2.84, 2.84, 2.84, 2.85, 2.94, 2.94, 2.94]}, "by_charge": {"+3": {"nearest_atoms_Å": {"O": [1.5, 1.86, 1.86, 3.22, 3.23], "Ba": [3.04], "Ti": [3.07, 3.07, 3.09, 3.1]}, "guest_off_its_site_Å": 1.24, "largest_move_of_a_host_atom_Å": 2.84, "the_cell's_moment_μB": 1, "moment_on_the_guest_μB": 1.25, "highest_filled_orbital": {"eV": -0.18, "percent_on_the_guest": 0}, "lowest_empty_orbital": {"eV": 5.16, "percent_on_the_guest": 38}}, "+1": {"nearest_atoms_Å": {"O": [1.84, 2.04, 2.04, 2.07, 2.07, 3.23, 3.25], "Ti": [2.85, 2.88, 3.47], "Ba": [3.44, 3.47]}, "guest_off_its_site_Å": 1.03, "largest_move_of_a_host_atom_Å": 0.5, "the_cell's_moment_μB": 3, "moment_on_the_guest_μB": 2.85, "highest_filled_orbital": {"eV": -0.18, "percent_on_the_guest": 0}, "lowest_empty_orbital": {"eV": 5.31, "percent_on_the_guest": 5}}, "0": {"nearest_atoms_Å": {"O": [2.03, 2.03, 2.04, 2.04, 3.16, 3.19, 3.2], "Ti": [2.95, 3.04, 3.06, 3.08], "Ba": [2.98]}, "guest_off_its_site_Å": 1.23, "largest_move_of_a_host_atom_Å": 0.32, "the_cell's_moment_μB": 4, "moment_on_the_guest_μB": 3.65, "highest_filled_orbital": {"eV": 0.9, "percent_on_the_guest": 65}, "lowest_empty_orbital": {"eV": 5.21, "percent_on_the_guest": 0}}}}}, "structure": {"host": {"relaxed_in": "r²SCAN", "relaxed_by": "our DFT code", "cell": {"a": 5.68, "c": 6.994}, "sites": [["Ba", "3a", 0, 0, 0], ["Ti", "3a", 0, 0, 0.4865], ["O", "9b", 0.1634, 0.8366, 0.3496]], "starting_structure": "a measured one from the Crystallography Open Database"}, "defect_in_r²SCAN": {"supercell_vectors_Å": [[-5.68, 6.558, -4.663], [2.84, 8.198, 4.663], [5.68, 6.558, -4.663]], "the_16_nearest_atoms_from_the_guest_by_charge_Å": {"+4": [["O", 0.0, -1.24, 0.91], ["O", 1.24, -0.23, -1.28], ["O", -1.21, -0.23, -1.3], ["O", -1.2, 1.19, 0.74], ["O", 1.2, 1.19, 0.76], ["Ba", 0.02, 2.44, -1.75], ["Ti", -3.0, 0.7, -0.45], ["Ti", 0.02, -1.07, -2.93], ["Ti", 3.01, 0.68, -0.45], ["Ti", 0.01, 2.52, 1.85], ["O", -2.89, -1.07, 0.81], ["O", 2.91, -1.09, 0.82], ["O", 0.02, -2.8, -1.62], ["O", 0.04, 0.55, -3.82], ["O", -2.78, 2.2, -1.52], ["O", 2.8, 2.18, -1.52]], "+3": [["O", 0.0, -1.24, 0.91], ["O", 1.26, -0.2, -1.39], ["O", -1.24, -0.2, -1.41], ["O", 1.23, 1.26, 0.7], ["O", -1.24, 1.25, 0.69], ["Ba", 0.01, 2.45, -1.81], ["Ti", 2.96, 0.71, -0.52], ["Ti", 0.0, 2.53, 1.79], ["Ti", -2.97, 0.72, -0.52], ["Ti", 0.0, -0.99, -2.94], ["O", -2.9, -1.06, 0.77], ["O", 2.9, -1.07, 0.79], ["O", 0.0, -2.79, -1.66], ["O", -1.42, -1.8, 3.12], ["O", -1.45, -3.52, 0.7], ["O", 1.42, -1.83, 3.11]], "+1": [["O", 0.93, 0.54, -1.5], ["O", -1.66, 0.55, -1.09], ["O", -0.36, -1.71, -1.1], ["O", 1.9, -0.38, 0.75], ["O", 0.6, 1.85, 0.76], ["Ti", -0.48, -0.29, -2.81], ["Ti", 2.47, 1.42, -0.39], ["O", 0.92, -2.89, 0.99], ["O", -2.06, 2.23, 1.01], ["Ba", 2.38, -1.94, -1.54], ["Ba", -0.51, 3.05, -1.55], ["Ti", 2.23, -1.96, 1.88], ["Ti", -0.62, 2.9, 1.88], ["O", -3.4, -0.33, 0.94], ["O", -1.99, -2.79, 0.93], ["O", 0.89, -1.12, 3.26]], "0": [["O", -1.81, 0.5, 0.74], ["O", -0.45, 1.28, -1.5], ["O", -0.44, -1.84, 0.73], ["O", 0.9, -1.05, -1.49], ["Ti", 0.82, -2.82, -0.46], ["Ba", -2.11, -1.22, -1.72], ["Ti", 0.83, 0.52, -2.86], ["Ti", -2.06, 2.2, -0.48], ["Ti", -2.08, -1.16, 1.92], ["O", -0.53, 3.01, 0.76], ["O", 2.37, 1.38, -1.61], ["O", 2.37, -1.97, 0.77], ["O", -0.54, -0.29, 3.15], ["O", 2.31, -0.32, 3.07], ["O", 3.75, 0.51, 0.73], ["O", 2.33, 2.99, 0.72]]}}}, "notes": {"on all the methods": ["Charges from +4 to 0 were calculated, in a supercell of 60 atoms whose images lie 9.8 Å apart. There, at one mean-value k-point, away from Γ, VASP relaxed 134 defect structures with PBEsol, and then, with r²SCAN, the best at each charge that the defect held. A relaxation stops, often at its first step in the second functional, once it is predicted to gain under 4 meV more in the first or 8 meV in the second (16 after its first step), and that gain is counted. One that runs out of steps may have up to 50 meV left. The size correction (after Kumagai and Oba) uses a static permittivity of 24 to 47 by axis. Of the structures in PBEsol, 60 began from random distortions, at charges of +4, +3, +2, +1 and 0. Where PBEsol left other forms near the best there, the lowest few were relaxed in r²SCAN too. Last, six in PBEsol began from the best structure of a nearby charge. That stage, with its finds carried to nearby charges, lowered the first supercell's own state by 1.11 eV at +4, 1.44 eV at +3, 0.09 eV at +1 and 0.58 eV at 0.", "Only the nearest neighbours are listed, so longer bonds may be left out.", "Every value leaves out spin–orbit coupling, which in r²SCAN hardly changes the host's gap.", "The host was relaxed with its symmetry kept. On a coarser k-mesh that both codes took, VASP's gap with the supercell's PAW files differs from our DFT code's in HSE06 by −0.079 eV (−2.0%), and in DD-RSH-CAM by −0.089 eV (−1.8%). The conduction-band bottom is set by our DFT code's gap, so depths below it from VASP's cells would change by as much against VASP's own.", "DD-RSH-CAM's share of exact exchange comes from the electronic permittivity in r²SCAN, and wasn't made self-consistent. Fitted to the screening in the random-phase approximation on r²SCAN's bands, its inverse range is 1.46 Å⁻¹.", "The search can still miss a lower structure. In 91 settled defects of a random sample, twelve further random starting structures at each charge that they held lowered the least energy at some Fermi level by over 0.1 eV in 11, in r²SCAN's first supercell. The median of those falls was 0.4 eV (17% of the gap), and the largest 1.9 eV. Counting unstable charges too, 27 of 424 states fell by over 0.1 eV. This record's values include no such further random structures.", "At a charge of +1, the stage with random starts replaced the search's earlier state, for a gain of under 0.5 eV. That earlier state didn't go on to any larger supercell or hybrid, where it could be the lower. ", "To scale any error here, 0.1 eV is 2.5% of this crystal's gap in HSE06. The tests and other runs of ours that the methods' notes cite mostly used earlier builds of the programs."], "on r²SCAN": ["Aligned by the mean electrostatic potential, HSE06's valence-band top lies 0.73 eV below r²SCAN's, and its conduction-band bottom 0.41 eV above r²SCAN's, whose gap is 2.83 eV with the supercell's settings. Unless it is said below, a deep level stays put while those edges move, so its depth changes by that edge's shift.", "With r²SCAN, VASP also relaxed the states that are stable or nearly so in a larger supercell, of 130 atoms whose images lie 12.7 Å apart, and corrected them likewise. That changed their energies by +0.53 eV at +4, +0.43 eV at +3, +0.09 eV at +2, −0.01 eV at +1 and +0.12 eV at 0. The results include those changes, while the structures and the relaxation that follows a capture are the first cell's. Any other charge takes the change of the nearest one that was repeated. Counting from the valence-band top, the first cell alone gave (+4/+3) at 0.71 eV; (+3/+1) at 1.90 eV; (+1/0) at 2.66 eV. A still larger cell might move (+3/+1) and (+1/0) by up to as much again, either way.", "The level (+3/+1) takes more than one electron at once (negative U), and there the charge +2 lies 0.39 eV higher.", "At a charge of +4, it has 5 O at 1.54 to 1.85 Å, where Ba had 12 O at 2.78 to 2.93 Å (of which 7 O are now 3.18 to 3.91 Å away), and lies 1.2 Å off the site, and one O atom has moved 2.9 Å towards the defect's site. At a charge of +3, with one unpaired electron and 84% of the atoms' spin on one Cr, it has 5 O at 1.54 to 1.90 Å, where Ba had 12 O at 2.78 to 2.93 Å (of which 7 O are now 3.18 to 3.88 Å away), and lies 1.2 Å off the site, and one O atom has moved 2.9 Å towards the defect's site. At a charge of +1, with three unpaired electrons and 96% of the atoms' spin on one Cr, it has 5 O at 1.85 to 2.09 Å, where Ba had 12 O at 2.78 to 2.93 Å (of which 7 O are now 3.19 to 3.94 Å away), and lies 1.0 Å off the site. At a charge of 0, with four unpaired electrons and 94% of the atoms' spin on one Cr, it has 4 O at 2.03 Å, where Ba had 12 O at 2.78 to 2.93 Å (of which 8 O are now 3.15 to 3.89 Å away), and lies 1.2 Å off the site.", "At a charge of +2 the defect can capture a hole from the valence-band top, which frees 2.07 eV. Its luminescence isn't settled, since with the atoms held the charge of +3 didn't stay on the defect, so these numbers are only for information. Of that relaxation, 0.58 eV is the correction for the cell's size, mostly for the ions' polarisation beyond it. The motion and its forces are only those within the cell. An atom moves by 1.5 Å or more, even to the nearest copy of the final structure. Any error in HSE06's gap passes into these energies. So this capture's relaxation probably includes a step from one well to another, which one pair of parabolas doesn't describe, and no phonon energy, Huang–Rhys factor, barrier or width is given. This capture is at the level (+3/+2), 2.07 eV above the valence-band top and 1.89 eV below the conduction-band bottom. That isn't among the levels above, since the state at a charge of +2 misses being stable by 0.39 eV where it comes nearest. In that state, with two unpaired electrons and 87% of the atoms' spin on one Cr, it has 4 O at 1.85 Å, where Ba had 12 O at 2.78 to 2.93 Å (of which 8 O are now 3.11 to 3.83 Å away), and lies 1.2 Å off the site.", "At a charge of +2 and 0 at least one starting structure didn't settle, or moved atoms too far out for this cell, and is left out. Where Cr has a partly filled d or f shell, its levels are less sure, since r²SCAN misplaces such a shell. No run was made at a negative charge, since the search stops where PBEsol shows no level of the defect's own for more electrons, so such a state isn't ruled out.", "O₂ is taken as no richer than at 1000 K and 1 bar, and all else is at 0 K. With the Fermi level less than 1.45 eV above the valence-band top its energy is below zero, so it would form until it had pushed the Fermi level back.", "The level (+4/+3) lies inside r²SCAN's own valence band, and would leave the gap if it moved with that edge to HSE06's. In such a compound of Ti, HSE06's gap may be too wide as well as too narrow, and the levels' depths err with it. The edges' error also passes into the formation energies of charged states, and of those with a shallow or localised carrier.", "The chemical potentials rest on energies at 0 K in r²SCAN, by our DFT code, of the elements, the host and any competing phases, each relaxed within its symmetry and searched for lower magnetic states in small cells. Those phases were picked from lists of known and predicted crystals by earlier calculations and learned potentials' estimates, so one may have been missed. Unmeasured cells that seem to be only the host with a little of the guest weren't counted."], "on HSE06": ["Our DFT code then relaxed the perfect cell and five of the defect's structures in HSE06, on the same lattice. The perfect cell's atoms moved by up to 0.04 Å, which gained 0.23 eV, and the defect's structures were given the same moves beforehand. The valence-band top and the gap of 4.16 eV are HSE06's by our DFT code for the crystal's own cell, whose atoms were relaxed likewise, but on a k-mesh and with its symmetry kept. That widened the gap by 0.20 eV.", "At each structure's end our DFT code searched for a lower electronic state, with the net spin free. The atoms were held in that search, so it can miss a state that is lower only once they have moved. For the states that count it found none more than 0.03 eV lower.", "With r²SCAN, VASP also relaxed the states that are stable or nearly so in a larger supercell, of 130 atoms whose images lie 12.7 Å apart, and corrected them likewise. That changed their energies by +0.53 eV at +4, +0.43 eV at +3, +0.09 eV at +2, −0.01 eV at +1 and +0.12 eV at 0. HSE06 wasn't run in that cell, and its energies at those charges are given the same changes. A still larger cell might move a level by up to as much again, either way. Any other charge takes the change of the nearest one that was repeated.", "As the Fermi level rises through the gap, the defect's charge goes from +4 to +3, then +1, then 0. (+4/+3) lies 0.17 eV above the valence-band top and 3.99 eV below the conduction-band bottom. (+3/+1) lies 1.43 eV above the valence-band top and 2.73 eV below the conduction-band bottom. It takes more than one electron at once (negative U), and there the charge +2 lies 0.42 eV higher. (+1/0) lies 2.68 eV above the valence-band top and 1.48 eV below the conduction-band bottom. No negative state was found to be stable in the gap.", "Counting from the valence-band top, the study from r²SCAN's energies, in HSE06's gap of 3.96 eV on r²SCAN's structure, has (+4/+3) at 0.61 eV; (+3/+1) at 1.68 eV; (+1/0) at 2.79 eV.", "At a charge of +1, with three unpaired electrons and 94% of the atoms' spin on one Cr, it has 5 O at 1.84 to 2.09 Å, where Ba had 12 O at 2.75 to 2.95 Å (of which 7 O are now 3.22 to 3.97 Å away), and lies 1.0 Å off the site. At a charge of 0, with four unpaired electrons and 90% of the atoms' spin on one Cr, it has 4 O at 2.03 Å, where Ba had 12 O at 2.75 to 2.95 Å (of which 8 O are now 3.18 to 3.93 Å away), and lies 1.3 Å off the site.", "The defect's own relaxation in HSE06 gained 0.38 eV at +4, 0.37 eV at +3, 0.16 eV at +2, 0.08 eV at +1 and 0.15 eV at 0.", "The following capture's numbers are only for information, and aren't settled, since one of its two states isn't counted as stable. At a charge of +3 the defect can capture an electron from the conduction-band bottom, which frees 2.31 eV. Of that relaxation, 0.13 eV is the correction for the cell's size, mostly for the ions' polarisation beyond it. The motion and its forces are only those within the cell. An atom moves by 1.5 Å or more, even to the nearest copy of the final structure. By the forces that set off that motion, the phonons' mean energy is 47 meV, and so the Huang–Rhys factor is 40. That makes the band 0.70 eV wide at half its height in the cold, and 0.82 eV at 300 K. The two states' parabolas cross 0.03 eV up, which is the classical barrier to capture without light. Any error in HSE06's gap passes into these energies. This capture is at the level (+3/+2), 1.85 eV above the valence-band top and 2.31 eV below the conduction-band bottom. That isn't among the levels above, since the state at a charge of +2 misses being stable by 0.42 eV where it comes nearest. In that state, with two unpaired electrons and 89% of the atoms' spin on one Cr, it has 4 O at 1.83 Å, where Ba had 12 O at 2.75 to 2.95 Å (of which 8 O are now 3.14 to 3.88 Å away), and lies 1.2 Å off the site.", "At a charge of +2 and 0 at least one starting structure didn't settle, or moved atoms too far out for this cell, and is left out. Where Cr has a partly filled d or f shell, its levels are less sure, since its starting structures and spins come from semilocal functionals, and a hybrid too can misplace such a shell. No run was made at a negative charge, since the search stops where PBEsol shows no level of the defect's own for more electrons, so such a state isn't ruled out. That near the valence-band top, and at so high a charge, (+4/+3) may not lie in the gap at all, given the error of the correction for the cell's size.", "In such a compound of Ti, HSE06's gap may be too wide as well as too narrow, and the levels' depths err with it."], "on DD-RSH-CAM": ["Our DFT code then relaxed the perfect cell and five of the defect's structures in DD-RSH-CAM, on the same lattice. The perfect cell's atoms moved by up to 0.04 Å, which gained 0.33 eV, and the defect's structures were given the same moves beforehand. The valence-band top and the gap of 5.19 eV are DD-RSH-CAM's by our DFT code for the crystal's own cell, whose atoms were relaxed likewise, but on a k-mesh and with its symmetry kept. That widened the gap by 0.26 eV. DD-RSH-CAM's share of exact exchange falls from 100% at short range to 19% at long range, which is the inverse of the crystal's electronic permittivity, and is half way between at 0.3 Å. Where a band edge is made of d levels whose shell isn't full, DD-RSH-CAM's gap can be far too wide: by 1 to 3 eV in the monoxides from MnO to NiO (Liu et al., 2020, J. Phys.: Condens. Matter 32, 015502). In our tests it is 0.7 eV too wide in TiO₂, whose shell is empty, and in LiCoO₂, whose cobalt has no moment, it is 6.5 eV where HSE06 gives 4.2.", "At each structure's end our DFT code searched for a lower electronic state, with the net spin free. The atoms were held in that search, so it can miss a state that is lower only once they have moved. For the states that count it found none more than 0.03 eV lower.", "With r²SCAN, VASP also relaxed the states that are stable or nearly so in a larger supercell, of 130 atoms whose images lie 12.7 Å apart, and corrected them likewise. That changed their energies by +0.53 eV at +4, +0.43 eV at +3, +0.09 eV at +2, −0.01 eV at +1 and +0.12 eV at 0. DD-RSH-CAM wasn't run in that cell, and its energies at those charges are given the same changes. A still larger cell might move a level by up to as much again, either way. Any other charge takes the change of the nearest one that was repeated.", "As the Fermi level rises through the gap, the defect's charge goes from +3 to +1, then 0. (+3/+1) lies 1.33 eV above the valence-band top and 3.86 eV below the conduction-band bottom. It takes more than one electron at once (negative U), and there the charge +2 lies 0.46 eV higher. (+1/0) lies 3.10 eV above the valence-band top and 2.09 eV below the conduction-band bottom. No negative state was found to be stable in the gap.", "Counting from the valence-band top, the study from r²SCAN's energies, in HSE06's gap of 4.0 eV, has (+4/+3) at 0.61 eV; (+3/+1) at 1.68 eV; (+1/0) at 2.79 eV. That puts (+4/+3) 3.35 eV, (+3/+1) 2.28 eV and (+1/0) 1.17 eV below HSE06's conduction-band bottom.", "At a charge of +1, with three unpaired electrons and 95% of the atoms' spin on one Cr, it has 5 O at 1.84 to 2.07 Å, where Ba had 12 O at 2.75 to 2.96 Å (of which 7 O are now 3.23 to 3.98 Å away), and lies 1.0 Å off the site. At a charge of 0, with four unpaired electrons and 91% of the atoms' spin on one Cr, it has 4 O at 2.03 Å, where Ba had 12 O at 2.75 to 2.96 Å (of which 8 O are now 3.16 to 3.91 Å away), and lies 1.2 Å off the site.", "The defect's own relaxation in DD-RSH-CAM gained 0.68 eV at +4, 0.59 eV at +3, 0.22 eV at +2, 0.13 eV at +1 and 0.23 eV at 0.", "At a charge of 0 the defect can capture a hole from the valence-band top, which frees 3.10 eV. Its luminescence isn't settled, since in one parabola the forces would account for under half of the relaxation within the cell (as where a bond forms or breaks, or more rarely where one k-point sets the two states' unlike orientations apart in energy). The atoms then move, by 9.6 amu^½ Å in mass-weighted distance. Any error in DD-RSH-CAM's gap passes into these energies. The two charges' structures weren't found in matching places and orientations, and copies that are alike in the crystal can differ in energy in this supercell at its one k-point. So the final state was relaxed again from its copy nearest the initial structure, and ended 0.15 eV higher.", "At a charge of +2 and 0 at least one starting structure didn't settle, or moved atoms too far out for this cell, and is left out. Where Cr has a partly filled d or f shell, its levels are less sure, since its starting structures and spins come from semilocal functionals, and a hybrid too can misplace such a shell. No run was made at a negative charge, since the search stops where PBEsol shows no level of the defect's own for more electrons, so such a state isn't ruled out."]}, "run_times": ["HSE06 single point, with a search for lower states, in our DFT code, 2 runs (60 atoms): 247 to 1,292 s each on 8 vCPUs (AMD EPYC).", "HSE06 relaxation, with a search for lower states, in our DFT code, 6 runs (60 atoms): 240 to 3,180 s each on 8 vCPUs (AMD EPYC, Intel Xeon).", "HSE06 band edges of the host in our DFT code (5 atoms): 7 s on 16 vCPUs (AMD EPYC).", "HSE06 relaxation of the host's own cell in our DFT code (5 atoms): 13 s on 8 vCPUs (AMD EPYC).", "HSE06 band edges of the host in our DFT code (5 atoms): 16 s on 8 vCPUs (Intel Xeon).", "DD-RSH-CAM single point, with a search for lower states, in our DFT code, 2 runs (60 atoms): 341 to 2,455 s each on 8 vCPUs (AMD EPYC, Intel Xeon).", "DD-RSH-CAM relaxation, with a search for lower states, in our DFT code, 8 runs (60 atoms): 403 to 5,800 s each on 8 vCPUs (AMD EPYC, Intel Xeon).", "DD-RSH-CAM band edges of the host in our DFT code (5 atoms): 13 s on 16 vCPUs (AMD EPYC).", "DD-RSH-CAM relaxation of the host's own cell in our DFT code (5 atoms): 23 s on 8 vCPUs (AMD EPYC).", "DD-RSH-CAM band edges of the host in our DFT code (5 atoms): 83 s on 8 vCPUs (Intel Xeon).", "HSE06 single point of a reference in our DFT code, 2 runs (1 to 2 atoms): 19 to 29 s each on 8 vCPUs (AMD EPYC).", "r²SCAN single point, with a search for lower states, in our DFT code, 5 runs (60 atoms): 25 to 127 s each on 8 vCPUs (AMD EPYC, Intel Xeon).", "r²SCAN single point of a reference in our DFT code, 2 runs (1 to 2 atoms): 2 to 8 s each on 8 vCPUs (AMD EPYC).", "G₀W₀ of the host in our DFT code (5 atoms): 6 s on 16 vCPUs (AMD EPYC).", "G₀W₀ of a doped supercell in our DFT code (60 atoms): 36 s on 16 vCPUs (Intel Xeon)."]}